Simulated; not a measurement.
{"formula": "CsVBr3", "space_group": "P6_3/mmc", "property": "Bader charges", "method": {"name": "r²SCAN+U+rVV10 (U = 1 eV on V), with Bader's analysis of the density", "program": "our DFT code", "known_error": "In our tests on over 100 crystals, our DFT code's and VASP's mean charges of an element differed by 0.01 e in the median, and by about 0.3 e at most, in perchlorates, where our DFT code's match a calculation with all the electrons."}, "notes": ["A Bader charge is not an oxidation state: in a salt it's usually smaller, and in an alloy it also counts how the atoms share the space.", "Our own script averages the atoms' charges, and gives any maximum of the density on a bond between two like atoms of a non-metal or metalloid to those atoms.", "The remaining notes are on the crystal's structure and ground state.", "In our tests on five chlorides and bromides, the gap in r²SCAN with a U was up to 1.5 eV too narrow.", "r²SCAN+U+rVV10 can choose the wrong magnetic order, or give one to a crystal that really has none."], "values": {"mean_charges_e": {"Cs": 0.86, "V": 1.33, "Br": -0.73}, "mean_basin_volumes_Å3": {"Cs": 37.5, "V": 11.8, "Br": 35.2}}, "structure": {"cell": {"a": 7.534, "c": 6.305}, "sites": [["Cs", "2c", "1/3", "2/3", 0.25], ["V", "2a", 0, 0, 0], ["Br", "6h", 0.8374, 0.6748, 0.25]], "relaxed_in": "r²SCAN+U+rVV10 (U = 1 eV on V)", "starting_structure": "a measured one from the Crystallography Open Database"}, "ground_state": {"method": "r²SCAN+U+rVV10", "program": "our DFT code", "energy_above_hull_meV_per_atom": 0, "magnetic_order": "antiferromagnetic"}, "run_times": {"this_property": ["Our DFT code, r²SCAN+U+rVV10 single point with Bader charges (20 atoms, 64 k-points, spin-polarised): 24 s on 16 vCPUs (AMD EPYC)."]}}